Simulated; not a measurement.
{"formula": "NaOsO3", "space_group": "Pnma", "property": "relaxed structure and ground state", "method": {"name": "B3LYP", "program": "dft", "in_general": "The crystal is relaxed with density functional theory in a plane-wave PAW code, using B3LYP, a hybrid functional that was fitted to molecules, with a fifth of exact exchange, with spin. DFT starts from a learned potential's guess (PET-MAD or PET-OMat) where that lies near the starting structure, and from the starting structure too where the guess goes far. A few collinear magnetic orders are tried wherever a moment survives, and the relaxation keeps the starting symmetry unless such an order lowers it. All this is at 0 K, for perfectly ordered crystals, without zero-point energy, spin–orbit coupling, a Hubbard U or long-range dispersion forces. Here r²SCAN relaxes each crystal first and searches its magnetic orders. B3LYP then relaxes it again on a coarser k-mesh, and its energy is corrected to the usual mesh by the change that r²SCAN shows between the two. In HSE06, where we tested it, that leaves an error of about 2 meV per atom in an insulator, and up to 20 in a metal. Where both functionals give a crystal no moments and a gap of over 0.15 eV, and r²SCAN shows that the coarser mesh displaces its structure, that is corrected in the same way."}, "values": {"volume_Å3_per_atom": 11.05, "density_g_per_cm3": 7.85, "formation_energy_eV_per_atom": -1.421, "band_gap_eV": 1.91, "least_direct_gap_eV": 1.97, "magnetic_order": "antiferromagnetic", "net_spin_moment_μB_per_formula_unit": 0.0, "largest_atomic_spin_moment_μB": 1.21}, "structure": {"cell": {"a": 5.415, "b": 7.619, "c": 5.359}, "sites": [["Na", "4c", 0.0329, 0.25, 0.4927], ["Os", "4a", 0, 0, 0], ["O", "4c", 0.4862, 0.25, 0.5788], ["O", "8d", 0.2109, 0.5401, 0.7094]], "relaxed_in": "B3LYP", "starting_structure": "a calculated one from the Materials Project", "before_relaxation": {"space_group": "Pnma", "cell": {"a": 5.4, "b": 7.564, "c": 5.301}, "sites": [["Na", "4c", 0.0426, 0.25, 0.4888], ["Os", "4a", 0, 0, 0], ["O", "4c", 0.4769, 0.25, 0.5874], ["O", "8d", 0.2069, 0.5451, 0.7044]]}}, "notes_on_the_results": {"notes": ["Relaxed NaOsO₃: space group Pnma, 20 atoms in the primitive cell, 11.05 Å³ per atom, 7.85 g/cm³", "Neighbours: Na has 10 O at 2.31 to 3.07 Å [2 more O at 3.24 Å]. Os has 6 O (4 at 1.95 and 2 at 1.96 Å) [OsO₆ octahedron]. O1 has 2 Os at 1.95 Å (155° apart) and 4 Na (2 at 2.31 to 2.50 and 2 at 3.00 to 3.07 Å). O2 has 2 Os at 1.95 and 1.96 Å (155° apart) and 3 Na (1 at 2.34, 1 at 2.61 and 1 at 2.68 Å). The shortest Na–Os distance is 3.17 Å, Na–Na 3.75 Å and Os–Os 3.81 Å.", "Formation energy: −1.421 eV per atom, from bcc Na (space group Im-3m), hcp Os (space group P6_3/mmc) and O₂ molecules.", "Magnetism: antiferromagnetic, with no net moment. Spins are opposed in all of the Os–Os pairs at 3.81 Å and in none at 5.36 Å. The spins form alternating (110) layers, 2.2 Å apart. The pairs that O bridges at over 140° are Os–O–Os at 3.81 Å (155°), all opposed. The moments within atomic spheres, whose radii are about 0.4 of each atom's shortest bond and so grow with it, are Os ±1.21 μB. r²SCAN searched the magnetic orders from 18 collinear starts, and its best with opposed spins was then relaxed in B3LYP, as were parallel spins. In B3LYP it lies 359 meV per Os below them. Only one of the two has a gap, so they may differ in the state of their orbitals and not just in the coupling of their spins. Their moments differ in size, with 0.95 μB on an atom of Os for parallel spins and 1.21 for opposed, so they may differ in their spin state too. So that difference isn't given as the energy between orders. In r²SCAN itself, the best order with opposed spins lies 201 meV per Os below parallel spins. The parallel state has little or no gap there.", "r²SCAN had relaxed the crystal to 10.80 Å³ per atom.", "Band gap (B3LYP): 1.91 eV, indirect, from a point near k = (0.02, 0.13, 0.21) to a point near k = (0.26, 0.02, 0.26). The least direct gap is 1.97 eV, at a point near k = (0.26, 0.02, 0.26). On this structure r²SCAN's gap is 0.59 eV, and its least direct gap is 0.65 eV. Here k is in the reciprocal axes of the conventional cell."]}, "run_times": {"this_calculation": ["r²SCAN single point, 9 runs (20 atoms): from 11 s (96 k-points, light settings) to 26 s (96 k-points, spin-polarised, light settings) on 4 vCPUs, summing to 2.9 min.", "r²SCAN single point, 23 runs (spin-polarised): from 7 s (20 atoms, 128 k-points, light settings) to 28 s (40 atoms, 50 k-points, light settings) on 16 vCPUs, summing to 6.0 min.", "r²SCAN relaxation, 8 runs (spin-polarised): from 13 s (20 atoms, 96 k-points, 4 steps) to 56 s (40 atoms, 54 k-points, 6 steps) on 16 vCPUs, summing to 4.8 min.", "r²SCAN single point (20 atoms, 96 k-points, spin-polarised, light settings): 54 s on 16 vCPUs (Intel Xeon).", "B3LYP single point, 2 runs (20 atoms, 32 k-points, spin-polarised): 32 to 37 s each on 16 vCPUs (AMD EPYC).", "PBEsol+U single point, 13 runs (20 atoms, 18 k-points, spin-polarised): 7 to 9 s each on 4 vCPUs (AMD EPYC), summing to 1.8 min.", "B3LYP single point, 6 runs (20 atoms, 32 k-points, spin-polarised): 70 s to 5.3 min each on 16 vCPUs, summing to 16 min.", "PBEsol+U search for the lowest filling of the orbitals, 2 runs (20 atoms, 18 k-points, spin-polarised, light settings): 2.0 to 2.3 min each on 4 vCPUs (AMD EPYC).", "B3LYP relaxation (20 atoms, 32 k-points, spin-polarised, 5 steps): 2.5 min on 16 vCPUs (Intel Xeon).", "B3LYP relaxation (20 atoms, 32 k-points, spin-polarised, 6 steps): 17 min on 16 vCPUs (Intel Xeon).", "r²SCAN single point with band energies, 3 runs (20 atoms, 200 k-points, spin-polarised): from 22 s (bands at 60 k-points) to 39 s (bands at 181 k-points) on 16 vCPUs (AMD EPYC), summing to 90 s.", "B3LYP single point with band energies (20 atoms, 32 k-points, bands at 5 k-points, spin-polarised): 52 s on 16 vCPUs (AMD EPYC).", "Together these used 14 vCPU-hours."]}}